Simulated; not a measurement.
{"formula": "Li4Ca(BO3)2", "space_group": "Pnnm", "property": "Bader charges", "method": {"name": "r²SCAN, with Bader's analysis of the density", "program": "our DFT code", "known_error": "In our tests on over 100 crystals, our DFT code's and VASP's mean charges of an element differed by 0.01 e in the median, and by about 0.3 e at most, in perchlorates, where our DFT code's match a calculation with all the electrons."}, "notes": ["Sites are numbered by element in the order of the structure's list, and are given only where an element's atoms differ by 0.05 e or more.", "A Bader charge is not an oxidation state: in a salt it's usually smaller, and in an alloy it also counts how the atoms share the space.", "Our own script averages the atoms' charges, and gives any maximum of the density on a bond between two like atoms of a non-metal or metalloid to those atoms.", "The remaining notes are on the crystal's structure and ground state.", "The gap in r²SCAN is typically 20 to 30% too narrow, by our tests."], "structure": {"cell": {"a": 8.055, "b": 9.211, "c": 3.464}, "sites": [["Li", "4g", 0.169, 0.4523, 0], ["Li", "4g", 0.4854, 0.8019, 0], ["Ca", "2a", 0, 0, 0], ["B", "4g", 0.2274, 0.7098, 0], ["O", "4g", 0.0711, 0.6499, 0], ["O", "4g", 0.2526, 0.8584, 0], ["O", "4g", 0.3647, 0.6188, 0]], "relaxed_in": "r²SCAN", "starting_structure": "a calculated one from the Materials Project"}, "values": {"mean_charges_e": {"Li": 0.89, "Ca": 1.62, "B": 2.39, "O": -1.67}, "charges_of_unlike_sites_e": {"O1": -1.69, "O2": -1.67, "O3": -1.64}, "mean_basin_volumes_Å3": {"Li": 3.0, "Ca": 11.6, "B": 1.7, "O": 16.9}}, "ground_state": {"method": "r²SCAN", "program": "our DFT code", "energy_above_hull_meV_per_atom": 0, "magnetic_order": "none"}, "run_times": {"this_property": ["Our DFT code, r²SCAN single point with Bader charges (26 atoms, 144 k-points): 25 s on 4 vCPUs (AMD EPYC)."]}}